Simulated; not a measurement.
{"formula": "InGa3O6", "space_group": "P-1", "property": "point defect", "of": {"defect": "In vacancy"}, "method": {"name": "r²SCAN supercell at one k-point, searched from several starting structures in PBEsol, corrected for its size, and set against HSE06's band edges", "program": "VASP 6.6.1, with our DFT code for the band edges and the permittivity, and pydefect 0.10.1 for the correction", "known_error": "This sort of defect wasn't checked systematically, but donors' levels deeper than 0.1 eV were 0.4 eV from measured ones on average, and anion vacancies' 0.6 eV, and localised holes were up to 0.8 eV too deep; formation energies were 0.5 eV off for Schottky and Frenkel pairs, nearly all in halides, and a like calculation of neutral oxygen vacancies was 0.8 eV off."}, "notes": ["Charges from +3 to −3 were calculated, in a supercell of 80 atoms whose images lie 9.7 Å apart. There, at one mean-value k-point, away from Γ, VASP relaxed 72 defect structures with PBEsol, and then, with r²SCAN, the best at each charge that the defect held. A relaxation stops, often at its first step in the second functional, once it is predicted to gain under 4 meV more in the first or 8 meV in the second, and that gain is counted. One that runs out of steps may have up to 50 meV left. The size correction (after Kumagai and Oba) uses a static permittivity of 9.4 to 12.1 by axis.", "O₂ is taken as no richer than at 1000 K and 1 bar, and all else is at 0 K.", "The remaining notes are on the crystal's structure and ground state.", "The gap in r²SCAN is typically 20 to 30% too narrow, by our tests."], "caution": "Some of these results are doubtful; see the notes after them.", "values": {"host_band_gap_eV": 3.76, "stable_charges": null, "transition_levels": [{"charges": "-1/-2", "above_valence_band_eV": null, "below_conduction_band_eV": null}, {"charges": "-2/-3", "above_valence_band_eV": 2.76, "below_conduction_band_eV": 1.0, "kind": "hole localised at the defect"}], "formation_energy_with_fermi_level_at_valence_band_top_eV": {"+3": 4.25, "+1": 4.78, "-1": null, "-2": 9.62, "-3": 12.38}, "formation_energy_with_fermi_level_in_mid_gap_eV": 5.86, "growth_for_these_energies": {"favours_the_defect": "most", "chemical_potentials_from_elements_at_0_K_eV": {"In": -2.99}, "in_equilibrium_with": ["the phases into which the crystal would decompose, in its place", "O₂ gas at 1000 K and 1 bar", "solid Ga₂O₃ from the Materials Project", "solid InGaO₃ from the Materials Project"]}, "opposite_growth": {"chemical_potentials_from_elements_at_0_K_eV": {"In": -0.01}, "in_equilibrium_with": ["the phases into which the crystal would decompose, in its place", "solid Ga₂O₃ from the Materials Project", "solid InGaO₃ from the Materials Project", "solid InO from Alexandria"], "adds_to_formation_energy_eV": 2.98}, "unpaired_electrons": {"-2": 1, "-3": 0}, "capture_of_a_carrier": {"charge_before": -2, "captures": "electron", "zero_phonon_line_eV": 1.0, "relaxation_energy_eV": 0.99, "mean_phonon_energy_meV": 56, "huang_rhys_factor": 17.9, "classical_barrier_to_nonradiative_capture_eV": 0.0, "emission_peak_if_radiative_eV": null, "emission_width_at_300_K_eV": null}}, "structure": {"cell": {"a": 6.289, "b": 6.498, "c": 6.677, "alpha": 72, "beta": 61.95, "gamma": 75.79}, "sites": [["In", "2i", 0.0768, 0.3118, 0.195], ["Ga", "2i", 0.1081, 0.1729, 0.7089], ["Ga", "2i", 0.4052, 0.8117, 0.2941], ["Ga", "2i", 0.4222, 0.6883, 0.8169], ["O", "2i", 0.0628, 0.6664, 0.0614], ["O", "2i", 0.1295, 0.9665, 0.2635], ["O", "2i", 0.2392, 0.3233, 0.4042], ["O", "2i", 0.3013, 0.6778, 0.6035], ["O", "2i", 0.3683, 0.0101, 0.7688], ["O", "2i", 0.4555, 0.3527, 0.9321]], "relaxed_in": "r²SCAN", "starting_structure": "an ordered model of a disordered alloy, made by putting other elements into a structure from the Materials Project or the Crystallography Open Database and relaxing it with the learned potential PET-OMat"}, "ground_state": {"method": "r²SCAN", "program": "our DFT code", "energy_above_hull_meV_per_atom": 12, "magnetic_order": "none"}, "notes_on_the_results": {"notes": ["Aligned by the mean electrostatic potential, HSE06's valence-band top lies 0.84 eV below r²SCAN's, and its conduction-band bottom 0.29 eV above r²SCAN's, whose gap is 2.63 eV with the supercell's settings. Unless it is said below, a deep level stays put while those edges move, so its depth changes by that edge's shift.", "The level (−1/−2) isn't given: a further hole may well be held like the one before it, but this method can't show how deeply. At the level (−2/−3) the hole is localised on a single O (one with 2 Ga neighbours). Its energy is taken from the orbital that it empties, in the distorted cell with that orbital filled, since r²SCAN would spread it out, and moves with the valence-band top from r²SCAN to HSE06.", "At a charge of −3, its 6 nearest O (at first 2.11 to 2.22 Å away) move by up to 0.2 Å outwards. At a charge of +1, one O atom nearby moves 2.2 Å, into the empty site, and then has 2 O at 1.40 to 1.50 Å. At a charge of +3, one O atom nearby moves 2.0 Å, into the empty site, and then has 2 O at 1.23 to 1.46 Å, while one other O atom moves 1.1 Å towards the site. At a charge of −2 the defect has the localised hole. 83% of its orbital is on one O. The O's 2 bonds to Ga, of 1.78 to 1.86 Å, lengthen by between 0.09 and 0.13 Å.", "These energies put the crystal 12 meV per atom above its competing phases of other formulas, which is within the functional's error, so it is taken as level with them, which narrows the chemical potentials' range or fixes them.", "At a charge of −2 the defect can capture an electron from the conduction-band bottom, which frees 1.00 eV. The atoms then move, by 2.4 amu^½ Å in mass-weighted distance, and give 0.99 eV to phonons, so the emission peaks at 0.01 eV. Of that relaxation, 0.35 eV is the correction for the cell's size, mostly for the ions' polarisation beyond it. The motion and its forces are only those within the cell. By the forces that set off that motion, the phonons' mean energy is 56 meV, and so the Huang–Rhys factor is 18. That makes the band 0.55 eV wide at half its height in the cold, and 0.62 eV at 300 K. The two states' parabolas cross 0.00 eV up, which is the classical barrier to capture without light. Any error in HSE06's gap passes into these energies. Stiff modes rule the phonons' mean energy, so the Huang–Rhys factor is a lower bound. By these energies so much of what the capture frees goes to phonons that it would hardly give light, so its peak and width are only for information. In our tests in GaN, this method's emission peaks were 0.15 to 0.9 eV too low.", "At a charge of −1 at least one starting structure didn't settle, or rearranged the whole cell, and is left out. At a charge of −1 or above, the vacancy's holes can bond the anions around it in many ways. So further starting structures brought those anions together, or moved one towards the empty site. The most promising new structures, if any, were also relaxed in r²SCAN, and count where it finds them clearly lower. A still lower one isn't ruled out.", "These further numbers aren't settled. States at a charge of +2 and −1 aren't counted, since this method can't put a further, loosely held hole on the same footing as the trapped first one. If they are counted, then by r²SCAN's own states, at +3, +2, +1, 0, −1, −2 and −3, without the trapped one, (+3/+2) lies 0.20 eV inside the valence band, (+2/+1) lies 0.74 eV above the valence-band top, (+1/−1) lies 1.60 eV above the valence-band top and (−1/−2) lies 1.75 eV below the conduction-band bottom.", "With the Fermi level at the valence-band top, Ga on In's site and a distant vacancy of Ga together cost 3.2 eV less, so there this vacancy may turn into such a pair. By this method a hole also traps itself in the perfect crystal, by 0.55 eV, so no more than the rest of its depth binds it to the defect. Whether a charge more positive than −1 is stable isn't known, since that turns on an energy that this method can't give.", "These numbers aren't settled, and are only for information. The charges that came out stable are +3, +1, −2 and −3. With the Fermi level at the valence-band top, the formation energy came out at 9.37 eV or less at a charge of −1. A bound isn't a run's energy, but that of the next charge with a weakly bound carrier added. Counted from the valence-band top, the runs put the level (+3/+1) at 0.27 eV and the level (+1/−2) at 1.61 eV.", "The size correction reaches 2.7 eV, so the energy at a charge of −3 is less sure. Only the nearest neighbours are listed, so longer bonds may be left out. HSE06 often makes so wide a gap too narrow, by a few tenths of an eV or, in the widest, by over 2 eV, so levels may lie further from one edge or both than is given, and one just inside the true gap may be missed. The edges' error also passes into the formation energies of charged states, and of those with a shallow or localised carrier."]}, "run_times": {"this_property": ["Our DFT code, r²SCAN single point (20 atoms, 48 k-points): 10 s on 4 vCPUs (AMD EPYC).", "Our DFT code, HSE06 single point with band energies (20 atoms, 48 k-points, bands at 3 k-points): 2.9 min on 16 vCPUs (AMD EPYC).", "Our DFT code, r²SCAN single point with band energies (20 atoms, 100 k-points, bands at 4 k-points): 9 s on 16 vCPUs (AMD EPYC).", "Our DFT code, r²SCAN DFPT Γ-point phonons, permittivity and Born charges with their ground state (20 atoms, 80 k-points, further k-points of its own for the field's response): 2.5 min on 16 vCPUs (AMD EPYC).", "pydefect, finite-size charge corrections, 86 runs: 2 to 6 s each on 4 vCPUs (AMD EPYC), summing to 4.2 min.", "Its runs, timed or not, include those on the perfect crystal, and any on an element, but not those behind its hull of competing phases."]}}